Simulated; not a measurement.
{"material": "amorphous In₀.₉P₀.₁O₁.₆ on Si", "family": "amorphous insulators on silicon, germanium and other cubic channels", "design": {"channel": "Si", "host": "In", "guest": "P", "share": 0.1, "nitrogen": 0}, "what": "one cell of amorphous In₀.₉P₀.₁O₁.₆", "formula": "In40O70P4", "method": "Quenched from the melt with the learned potential PET-MAD, which also gave the vibrations, and relaxed with its cell in r²SCAN (our DFT code). The gap with vibrations is from one snapshot, so its difference from the gap at rest is noisy. A gap is at Γ. It passes over one filled level for every 20 anions, and up to as many empty ones that are spread over fewer than ten atoms. The optical permittivity is from r²SCAN in VASP.", "check_against_measurements": {"summary": "This method failed its check, against internal photoemission from one group on 12 channels and photoemission from seven groups on silicon. Between channels, a change in the insulator's conduction edge over the channel's valence edge was 0.68 eV off (root mean square), where 0.5 was allowed and predicting no change gives 0.70. A change of insulator was 0.69 eV off for electrons, against 0.64, and 0.87 for holes, against 0.92. Without silica, both were about twice as far off as predicting no change. Against internal photoemission, the conduction edges of insulators other than silica lay 0.5 eV too low on silicon, on average, and 0.5 eV too high on germanium. Barriers for holes were 0.7 eV too high on average, and Al₂O₃'s and HfO₂'s on silicon 0.9 to 2.3 eV too high. Nine of the alloy channels weren't compared, SiGe among them. The channel's gap, which the barrier for electrons subtracts, is unchecked, as are the density, the permittivity and the bonds.", "properties": {}}, "caveats": ["By our own rule, a cell is partly crystallised if its cations' strongest Bragg peak is over half a perfect crystal's. Glassy ones have 0.15 to 0.4 of it, and some lie between.", "The hybrid's gaps of these glasses can miss those of real films by about 2 eV either way. Silica's is 9.9 eV against a measured 8.9 (Afanas'ev and Stesmans, 2000)."], "quench_ps": 14.4, "partly_crystallised": false, "density_g_cm3": 6.254, "optical_permittivity_zz": 4.128, "gap_ev": {"r2scan": 1.538, "hse06": 2.506, "dielectric_dependent_pbe0": 3.16, "dielectric_dependent_pbe0_with_vibrations": 2.985}, "cations": {"In": {"anions_around": 5.475, "median_bond_angstrom": 2.164}, "P": {"anions_around": 4.0, "median_bond_angstrom": 1.539}}, "largest_force_left_ev_angstrom": 0.025, "structure_from_learned_potential": {"lattice_angstrom": [[11.632, 0.0, 0.0], [0.0, 11.632, 0.0], [0.0, 0.0, 11.632]], "sites_fractional": [["O", 0.4489, 0.5608, 0.0311], ["O", 0.3382, 0.482, 0.567], ["O", 0.0039, 0.0353, 0.7728], ["In", 0.0017, 0.254, 0.03], ["O", 0.7419, 0.2684, 0.1197], ["In", 0.8318, 0.4064, 0.5811], ["In", 0.4944, 0.7731, 0.6372], ["O", 0.0715, 0.7046, 0.261], ["In", 0.1607, 0.4293, 0.5472], ["P", 0.686, 0.3516, 0.2046], ["O", 0.5099, 0.1311, 0.7142], ["O", 0.4397, 0.9205, 0.2642], ["O", 0.0775, 0.2589, 0.8537], ["O", 0.7651, 0.6029, 0.8844], ["O", 0.2557, 0.9303, 0.9192], ["In", 0.7721, 0.0915, 0.1672], ["In", 0.9868, 0.416, 0.8133], ["In", 0.7329, 0.6909, 0.4842], ["O", 0.3201, 0.7107, 0.6148], ["In", 0.5504, 0.8719, 0.3919], ["O", 0.6771, 0.7843, 0.6394], ["In", 0.1624, 0.1746, 0.4678], ["In", 0.3027, 0.9255, 0.0973], ["In", 0.9145, 0.2812, 0.3433], ["O", 0.0831, 0.6077, 0.9647], ["O", 0.3535, 0.4272, 0.8645], ["O", 0.2097, 0.3431, 0.394], ["O", 0.7909, 0.1459, 0.3335], ["In", 0.5214, 0.4141, 0.9526], ["O", 0.8775, 0.9881, 0.567], ["O", 0.9314, 0.9215, 0.2664], ["O", 0.8743, 0.2987, 0.723], ["In", 0.152, 0.0685, 0.8582], ["O", 0.1057, 0.7828, 0.7348], ["O", 0.5953, 0.0266, 0.499], ["O", 0.7731, 0.3944, 0.2935], ["In", 0.4227, 0.0895, 0.5606], ["O", 0.2915, 0.667, 0.8784], ["In", 0.6638, 0.2238, 0.7334], ["O", 0.1373, 0.9169, 0.4814], ["O", 0.8117, 0.8141, 0.8768], ["In", 0.527, 0.5871, 0.1947], ["O", 0.7053, 0.533, 0.5715], ["O", 0.4817, 0.2443, 0.4785], ["O", 0.7436, 0.9201, 0.1224], ["In", 0.2386, 0.3105, 0.7837], ["In", 0.7151, 0.9553, 0.6179], ["In", 0.9609, 0.9011, 0.4413], ["In", 0.1547, 0.3874, 0.2268], ["O", 0.3235, 0.3204, 0.1945], ["O", 0.5046, 0.2508, 0.0253], ["O", 0.6075, 0.7383, 0.2312], ["In", 0.8816, 0.9786, 0.892], ["O", 0.6305, 0.3854, 0.8141], ["In", 0.2278, 0.8688, 0.6303], ["In", 0.324, 0.5632, 0.7285], ["O", 0.3872, 0.0903, 0.0945], ["O", 0.2778, 0.027, 0.6954], ["O", 0.2292, 0.5658, 0.1881], ["P", 0.5113, 0.1237, 0.0568], ["O", 0.9103, 0.5339, 0.6999], ["O", 0.7632, 0.0687, 0.7592], ["O", 0.1509, 0.4761, 0.7338], ["O", 0.3072, 0.1735, 0.8797], ["In", 0.2767, 0.2283, 0.0527], ["In", 0.139, 0.7751, 0.9154], ["O", 0.3071, 0.1, 0.4197], ["O", 0.9195, 0.4058, 0.9788], ["O", 0.9612, 0.4167, 0.4608], ["O", 0.1903, 0.9743, 0.2226], ["O", 0.1155, 0.5947, 0.4993], ["In", 0.0362, 0.9889, 0.1351], ["O", 0.9213, 0.733, 0.5097], ["In", 0.6424, 0.1902, 0.422], ["O", 0.545, 0.0471, 0.9548], ["In", 0.6732, 0.5523, 0.7423], ["O", 0.5872, 0.0883, 0.1579], ["O", 0.1877, 0.2648, 0.6212], ["In", 0.0205, 0.6606, 0.642], ["O", 0.214, 0.7609, 0.1111], ["O", 0.8984, 0.094, 0.0376], ["O", 0.7296, 0.8548, 0.4008], ["P", 0.7625, 0.7173, 0.9503], ["O", 0.4373, 0.5121, 0.3271], ["In", 0.9787, 0.5876, 0.376], ["O", 0.8154, 0.6382, 0.326], ["O", 0.6337, 0.4514, 0.1293], ["In", 0.2533, 0.533, 0.9988], ["O", 0.3985, 0.9043, 0.5196], ["In", 0.5733, 0.8815, 0.1226], ["O", 0.0214, 0.895, 0.9822], ["O", 0.0002, 0.4812, 0.2283], ["O", 0.7285, 0.2548, 0.5649], ["O", 0.5286, 0.7056, 0.4697], ["O", 0.4329, 0.8233, 0.0461], ["In", 0.3654, 0.6186, 0.4529], ["In", 0.7981, 0.7907, 0.2363], ["In", 0.2835, 0.9272, 0.3673], ["In", 0.4122, 0.0228, 0.8263], ["O", 0.6378, 0.7427, 0.9849], ["In", 0.4651, 0.7227, 0.9082], ["O", 0.9911, 0.1769, 0.4814], ["O", 0.0295, 0.243, 0.2134], ["P", 0.1956, 0.6911, 0.2219], ["O", 0.1676, 0.3765, 0.0394], ["O", 0.5075, 0.6192, 0.7603], ["O", 0.5848, 0.2973, 0.274], ["In", 0.4032, 0.3343, 0.3508], ["In", 0.9546, 0.552, 0.0736], ["O", 0.4726, 0.8605, 0.7881], ["O", 0.2799, 0.7297, 0.3205], ["In", 0.9236, 0.1401, 0.6504], ["O", 0.8352, 0.6926, 0.0628], ["O", 0.1318, 0.1184, 0.0374]]}, "structure_after_r2scan": {"lattice_angstrom": [[11.714, -0.172, 0.171], [-0.172, 11.243, 0.399], [0.171, 0.399, 11.787]], "sites_fractional": [["O", 0.4495, 0.566, 0.0292], ["O", 0.308, 0.4705, 0.5943], ["O", 0.0024, 0.029, 0.7781], ["In", 0.0125, 0.2622, 0.0397], ["O", 0.7737, 0.288, 0.1578], ["In", 0.8185, 0.3966, 0.5793], ["In", 0.5035, 0.7388, 0.6388], ["O", 0.093, 0.7065, 0.247], ["In", 0.134, 0.4218, 0.5423], ["P", 0.6917, 0.3502, 0.2371], ["O", 0.5425, 0.0942, 0.6951], ["O", 0.4462, 0.929, 0.242], ["O", 0.0756, 0.2646, 0.8645], ["O", 0.7509, 0.5883, 0.9038], ["O", 0.2529, 0.9385, 0.9099], ["In", 0.7794, 0.0966, 0.1688], ["In", 0.9663, 0.4125, 0.8142], ["In", 0.7351, 0.6868, 0.4764], ["O", 0.3298, 0.7072, 0.6125], ["In", 0.543, 0.8655, 0.3814], ["O", 0.684, 0.7565, 0.6438], ["In", 0.158, 0.1451, 0.4877], ["In", 0.314, 0.9355, 0.0833], ["In", 0.9191, 0.2727, 0.3508], ["O", 0.0914, 0.6217, 0.9832], ["O", 0.3261, 0.4384, 0.8625], ["O", 0.1992, 0.3321, 0.4043], ["O", 0.7946, 0.1148, 0.3426], ["In", 0.504, 0.4438, 0.897], ["O", 0.8327, 0.9735, 0.594], ["O", 0.924, 0.9235, 0.2613], ["O", 0.869, 0.2928, 0.728], ["In", 0.1385, 0.0798, 0.8703], ["O", 0.1214, 0.7602, 0.726], ["O", 0.5946, 0.0044, 0.4937], ["O", 0.7555, 0.3594, 0.3525], ["In", 0.4329, 0.0769, 0.5502], ["O", 0.2968, 0.6866, 0.8777], ["In", 0.6662, 0.2149, 0.7579], ["O", 0.1474, 0.95, 0.4825], ["O", 0.8227, 0.802, 0.8768], ["In", 0.5198, 0.5741, 0.1963], ["O", 0.6988, 0.5239, 0.5668], ["O", 0.4944, 0.2469, 0.4884], ["O", 0.7489, 0.926, 0.1069], ["In", 0.2287, 0.3181, 0.7642], ["In", 0.6703, 0.9511, 0.6699], ["In", 0.8805, 0.9537, 0.4299], ["In", 0.1571, 0.3722, 0.2362], ["O", 0.3183, 0.3025, 0.1969], ["O", 0.5089, 0.3014, 0.0285], ["O", 0.5951, 0.7382, 0.224], ["In", 0.8767, 0.9774, 0.9112], ["O", 0.6361, 0.3888, 0.7954], ["In", 0.2374, 0.8683, 0.6135], ["In", 0.2673, 0.5832, 0.7361], ["O", 0.4037, 0.1095, 0.0655], ["O", 0.3036, 0.0224, 0.6776], ["O", 0.2402, 0.5523, 0.203], ["P", 0.5226, 0.1661, 0.0268], ["O", 0.8876, 0.546, 0.7031], ["O", 0.7597, 0.0571, 0.7945], ["O", 0.1185, 0.4768, 0.727], ["O", 0.3054, 0.1813, 0.8611], ["In", 0.2868, 0.2481, 0.0362], ["In", 0.1354, 0.7877, 0.9058], ["O", 0.3171, 0.1214, 0.4076], ["O", 0.9206, 0.4107, 0.9839], ["O", 0.9598, 0.4081, 0.4696], ["O", 0.1985, 0.9585, 0.2108], ["O", 0.1036, 0.6025, 0.5003], ["In", 0.042, 0.9944, 0.1426], ["O", 0.9121, 0.7498, 0.4935], ["In", 0.653, 0.183, 0.437], ["O", 0.5485, 0.1354, 0.9044], ["In", 0.7032, 0.5737, 0.7355], ["O", 0.6077, 0.1054, 0.1051], ["O", 0.147, 0.2483, 0.6288], ["In", 0.0009, 0.6788, 0.6277], ["O", 0.2684, 0.7492, 0.1158], ["O", 0.9072, 0.1029, 0.0412], ["O", 0.7236, 0.8517, 0.3782], ["P", 0.7609, 0.7075, 0.9572], ["O", 0.4353, 0.4894, 0.3365], ["In", 0.984, 0.5992, 0.3704], ["O", 0.8198, 0.6308, 0.3215], ["O", 0.6625, 0.4708, 0.1809], ["In", 0.2579, 0.5496, 0.0129], ["O", 0.3912, 0.8976, 0.49], ["In", 0.5751, 0.8924, 0.1127], ["O", 0.027, 0.9028, 0.9896], ["O", 0.9985, 0.4704, 0.24], ["O", 0.7405, 0.2247, 0.5803], ["O", 0.5309, 0.6918, 0.4705], ["O", 0.4581, 0.8922, 0.9871], ["In", 0.3704, 0.5929, 0.461], ["In", 0.7931, 0.7854, 0.2236], ["In", 0.2864, 0.9437, 0.3547], ["In", 0.4153, 0.0213, 0.8207], ["O", 0.6402, 0.7472, 0.9894], ["In", 0.4746, 0.7317, 0.907], ["O", 0.9795, 0.142, 0.4796], ["O", 0.0282, 0.225, 0.2212], ["P", 0.2195, 0.6843, 0.2281], ["O", 0.1661, 0.3852, 0.0508], ["O", 0.523, 0.6069, 0.7845], ["O", 0.5847, 0.2703, 0.272], ["In", 0.3984, 0.2986, 0.3493], ["In", 0.9563, 0.5486, 0.0837], ["O", 0.5047, 0.8634, 0.7623], ["O", 0.2901, 0.7167, 0.3319], ["In", 0.9076, 0.1264, 0.6562], ["O", 0.8309, 0.6844, 0.0687], ["O", 0.1462, 0.1238, 0.0434]]}, "run_times": ["r²SCAN and HSE06 on the channel's crystal in our DFT code (8 atoms): 26 s on 16 vCPUs (Intel Xeon).", "melt, quench and vibrations of the glass with PET-MAD, 6 runs (114 atoms): 1,797 to 3,970 s each on 4 vCPUs (AMD EPYC).", "r²SCAN relaxation of the glass in our DFT code, 6 runs (114 atoms): 369 to 705 s each on 16 vCPUs (AMD EPYC, Intel Xeon).", "levels of the glass in our DFT code, once with HSE06 and twice with dielectric-dependent PBE0, 6 runs (114 atoms): 285 to 582 s each on 16 vCPUs (AMD EPYC).", "melt and quench of the insulator on the channel with PET-MAD, 10 runs (234 atoms): 778 to 1,244 s each on 16 vCPUs (AMD EPYC).", "r²SCAN relaxation of the stack in our DFT code, 10 runs (234 atoms): 171 to 320 s each on 16 vCPUs (AMD EPYC, Intel Xeon)."]}